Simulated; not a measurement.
{"material": "amorphous SiO₂/largely crystalline HfO₂ with an oxide layer of 75% Eu and 25% Rb", "family": "dipole layers between amorphous silica and largely crystalline hafnia", "design": {"dopant": "Rb", "codopant": "Eu", "share": 75}, "added_cations_1e14_per_cm2": {"Eu": 5.44, "Rb": 1.81}, "method": "Learned potentials made this structure. NEP89 quenched the two films, and PET-MAD relaxed them, and then, with every mass set to 25 u, melted the middle of the stack at 5000 K, held it at 3200 K for 4.5 ps, cooled it to 1400 K in 9 ps and then to 100 K, and relaxed it. r²SCAN in VASP at 420 eV (PAW, Γ point, dipole correction) then relaxed it for up to 12 steps, towards 0.12 eV/Å. Atoms tagged 0 stayed where the potentials put them, and those tagged 2 moved as one body. A threshold shift is the vacuum step of a blank, which is the same stack with a layer of HfO₂, less this stack's. The learned potential is poor for open 4f shells, so it melted Y in place of Eu, and only the DFT relaxation tells the two apart. There Eu is trivalent, with its 4f electrons held in the core, so their levels are left out of the gap. Our DFT code has no PAW file of Eu, Gd or Yb with 4f in the core, so VASP calculated these cells. The undoped ones are our DFT code's.", "check_against_measurements": "This method missed its check: for six elements, differences between mean shifts were 0.32 V off, where 0.25 was allowed and predicting no change gives 0.44. That supports a large change's direction, and not its size. The other quantities are unchecked. No measured shift was compared for Eu. No measured shift was compared for Rb.", "limits": "There is no silicon channel, gate metal or fixed charge, and the layer was put at the interface by hand. The potentials have no explicit long-range electrostatics. PET-MAD's energies favour large dipoles more than r²SCAN's do, so it probably exaggerates differences between layers. The slab's free faces can set its gap. The melt's height is fixed by an assumed volume for each oxide, which the added thickness mostly repeats.", "note": "This is one small glass. Its step scatters from glass to glass by 0.6 to 1.2 V, depending on the layer, so only the mean of many is a prediction. A state's shares are of its weight inside VASP's PAW spheres, and another division would give other shares.", "zero_of_the_shifts": "The blank only adds HfO₂ to HfO₂, which should shift nothing, yet its vacuum step lies 0.26 ± 0.05 V from that of the stack with no layer, for an unknown cause. So the zero of these shifts is unsure by about that much, and those from the blank were mostly more negative than the measured ones.", "threshold_shift_of_all_cells_V": {"mean": -0.809, "standard_error": 0.083, "cells": 127, "mean_from_the_stack_with_no_layer": -0.547}, "r2SCAN": {"vacuum_step_hafnia_less_silica_eV": 0.464, "slab_gap_eV": 3.665, "highest_filled_state_shares": {"O": 0.94, "Si": 0.0, "Hf": 0.06, "Eu": 0.0, "Rb": 0.0}, "lowest_empty_state_shares": {"O": 0.42, "Si": 0.24, "Hf": 0.02, "Eu": 0.31, "Rb": 0.01}, "threshold_shift_V": -2.305, "largest_force_left_eV_per_angstrom": 0.087, "dopants": {"Eu": {"effective_coordination_number": 5.37, "oxygen_bond_angstrom": 2.325, "share_of_its_oxygens_on_Si": 0.54, "share_of_its_oxygens_on_Hf": 0.64}, "Rb": {"effective_coordination_number": 5.76, "oxygen_bond_angstrom": 3.027, "share_of_its_oxygens_on_Si": 0.58, "share_of_its_oxygens_on_Hf": 0.58}}, "Si_O_Si_bridges": 41, "oxygens_on_one_Si": 14, "O_O_bonds": 0}, "structure_from_the_learned_potentials": {"cell_angstrom": [10.5, 10.5, 29.0], "elements": "O Si O Si O O Si Si O Si O Si O O O O Si O O O O Si Si O O O Si O O O O O Si O O O O Si O O O O Si O O Si Si Si O O O Si O O Si O O O O O O Si Si O O O O O Si Si Si Si O Hf O O Hf O O O Hf Hf O O O Hf O Hf O Hf O O Hf O O O O Hf O O O O O Hf Hf O O Hf Hf O O Hf Hf O Hf O O Hf O O O O O O O O Hf O Hf O Hf O O O O O O Hf O O O Hf Hf Hf O O Eu O O Eu O O O Rb Eu O Eu O O Eu Eu Rb", "tags": "001110000111110001010111100110010101011101101011111100110110000000000011112222222112121111212222121111112121222222222121111222211122121211112111111111111111111111", "positions_angstrom": [[10.264, 2.8, 5.293], [2.263, 7.018, 6.837], [4.15, 10.26, 12.676], [4.005, 3.0, 15.775], [1.089, 8.165, 10.313], [3.798, 2.827, 8.082], [10.419, 5.594, 7.333], [8.931, 3.667, 5.802], [3.517, 6.931, 5.834], [3.602, 0.471, 14.062], [4.343, 0.993, 9.913], [4.139, 2.571, 9.617], [7.453, 3.671, 11.274], [5.769, 9.389, 10.841], [2.628, 7.058, 8.418], [5.298, 7.05, 7.658], [6.586, 6.3, 8.25], [10.417, 1.968, 15.352], [7.691, 7.498, 8.315], [8.982, 6.492, 10.42], [1.378, 5.684, 6.654], [3.342, 4.71, 11.559], [4.502, 8.902, 11.833], [9.428, 2.458, 9.845], [0.441, 0.32, 10.702], [4.754, 1.205, 6.141], [3.985, 2.627, 6.478], [6.942, 1.091, 10.284], [0.566, 2.867, 11.81], [5.816, 10.239, 8.112], [1.142, 0.468, 5.923], [3.822, 9.943, 15.293], [9.658, 3.0, 8.363], [4.096, 2.014, 14.417], [2.437, 2.69, 5.93], [6.644, 1.788, 13.001], [10.167, 6.987, 8.109], [6.122, 4.45, 10.643], [5.574, 3.292, 9.7], [2.783, 4.709, 13.06], [7.506, 3.908, 5.016], [1.984, 0.672, 13.892], [5.73, 0.117, 9.743], [3.308, 9.922, 7.233], [3.528, 8.443, 10.606], [5.055, 7.336, 6.071], [0.392, 9.513, 9.728], [9.047, 7.479, 9.185], [6.436, 5.748, 9.763], [8.901, 1.418, 12.022], [9.339, 9.042, 9.593], [7.361, 1.935, 11.618], [1.452, 8.335, 6.329], [1.031, 9.946, 8.33], [2.491, 7.381, 10.004], [3.156, 3.335, 10.663], [5.306, 8.948, 5.847], [2.602, 5.935, 10.75], [4.61, 7.634, 12.833], [5.923, 6.235, 5.205], [10.247, 4.506, 8.515], [1.723, 9.815, 6.908], [6.281, 4.722, 5.777], [6.855, 5.044, 7.266], [4.933, 3.802, 5.849], [8.547, 2.899, 7.185], [9.44, 5.187, 6.112], [0.447, 2.175, 7.778], [0.943, 2.064, 6.208], [4.836, 10.209, 6.806], [9.679, 5.324, 14.289], [10.228, 1.703, 11.103], [8.083, 2.416, 18.899], [0.696, 2.017, 17.146], [0.615, 6.379, 23.921], [0.61, 8.82, 23.983], [9.364, 2.433, 23.56], [2.36, 6.428, 21.962], [4.11, 6.378, 23.919], [2.362, 1.18, 21.978], [2.36, 7.674, 23.551], [8.893, 9.454, 16.63], [2.382, 2.914, 16.142], [9.361, 9.153, 22.169], [7.183, 8.525, 17.067], [5.863, 2.432, 23.56], [5.802, 0.067, 18.164], [6.704, 1.829, 17.46], [7.442, 7.586, 20.305], [2.351, 6.576, 19.662], [5.858, 6.432, 21.962], [9.132, 8.894, 18.856], [0.614, 5.015, 22.444], [2.361, 3.898, 22.163], [7.612, 8.821, 23.984], [0.612, 3.577, 23.979], [7.643, 0.003, 20.358], [9.361, 7.676, 23.553], [0.212, 2.42, 19.299], [0.725, 7.747, 20.013], [5.193, 7.042, 15.635], [7.686, 0.603, 16.198], [2.766, 8.327, 18.623], [9.342, 7.029, 19.995], [4.112, 10.267, 22.46], [9.318, 6.001, 18.285], [9.364, 6.428, 21.966], [0.284, 5.918, 16.838], [7.613, 10.268, 22.463], [5.863, 3.903, 22.165], [7.613, 1.135, 23.937], [2.362, 2.43, 23.561], [0.612, 10.267, 22.461], [9.365, 3.898, 22.161], [7.615, 5.015, 22.442], [0.615, 1.133, 23.937], [4.11, 8.819, 23.981], [9.377, 0.882, 19.772], [4.113, 1.133, 23.936], [1.881, 5.754, 17.954], [4.057, 5.46, 20.25], [7.242, 3.197, 16.008], [0.57, 10.394, 20.273], [5.863, 9.157, 22.173], [7.615, 3.578, 23.975], [5.862, 1.184, 21.978], [5.861, 7.675, 23.551], [4.82, 2.454, 17.048], [6.974, 9.091, 19.055], [1.759, 0.164, 17.225], [4.111, 5.014, 22.444], [2.361, 9.153, 22.17], [7.879, 5.082, 20.315], [9.363, 1.179, 21.98], [0.392, 5.159, 20.295], [7.61, 6.38, 23.915], [0.632, 5.022, 15.003], [0.963, 9.286, 18.597], [9.848, 0.459, 17.769], [6.213, 5.074, 18.16], [4.111, 3.576, 23.977], [9.462, 4.062, 19.202], [3.852, 6.408, 14.342], [5.993, 6.107, 19.781], [9.861, 6.233, 12.972], [4.478, 4.511, 15.319], [1.41, 2.938, 14.021], [4.984, 4.889, 11.704], [0.264, 8.154, 16.937], [9.592, 4.758, 11.476], [9.728, 9.535, 14.867], [5.354, 7.816, 18.929], [2.389, 7.4, 15.031], [8.352, 8.533, 12.597], [1.412, 9.382, 15.267], [8.791, 5.953, 15.488], [8.284, 1.999, 14.566], [9.189, 3.902, 13.621], [10.308, 3.936, 17.346], [6.623, 5.333, 16.183], [4.686, 8.78, 16.988], [3.315, 2.598, 19.616]]}, "structure_after_r2SCAN": {"cell_angstrom": [10.5, 10.5, 29.0], "elements": "O Si O Si O O Si Si O Si O Si O O O O Si O O O O Si Si O O O Si O O O O O Si O O O O Si O O O O Si O O Si Si Si O O O Si O O Si O O O O O O Si Si O O O O O Si Si Si Si O Hf O O Hf O O O Hf Hf O O O Hf O Hf O Hf O O Hf O O O O Hf O O O O O Hf Hf O O Hf Hf O O Hf Hf O Hf O O Hf O O O O O O O O Hf O Hf O Hf O O O O O O Hf O O O Hf Hf Hf O O Eu O O Eu O O O Rb Eu O Eu O O Eu Eu Rb", "tags": "001110000111110001010111100110010101011101101011111100110110000000000011112222222112121111212222121111112121222222222121111222211122121211112111111111111111111111", "positions_angstrom": [[10.264, 2.8, 5.293], [2.263, 7.018, 6.837], [4.204, 10.286, 12.582], [4.005, 3.005, 15.726], [1.084, 8.149, 10.301], [3.798, 2.827, 8.082], [10.419, 5.594, 7.333], [8.931, 3.667, 5.802], [3.517, 6.931, 5.834], [3.615, 0.512, 13.941], [4.364, 0.991, 9.903], [4.157, 2.568, 9.614], [7.468, 3.646, 11.274], [5.797, 9.355, 10.786], [2.628, 7.058, 8.418], [5.298, 7.05, 7.658], [6.586, 6.3, 8.25], [10.502, 1.887, 15.347], [7.691, 7.498, 8.315], [8.962, 6.528, 10.418], [1.378, 5.684, 6.654], [3.372, 4.728, 11.541], [4.531, 8.899, 11.794], [9.419, 2.419, 9.818], [0.46, 0.296, 10.703], [4.754, 1.205, 6.141], [3.985, 2.627, 6.478], [6.973, 1.078, 10.257], [0.63, 2.845, 11.715], [5.816, 10.239, 8.112], [1.142, 0.468, 5.923], [3.837, 10.012, 15.175], [9.658, 3.0, 8.363], [4.045, 2.075, 14.316], [2.437, 2.69, 5.93], [6.646, 1.717, 12.97], [10.167, 6.987, 8.109], [6.148, 4.426, 10.637], [5.598, 3.281, 9.68], [2.79, 4.767, 13.023], [7.506, 3.908, 5.016], [2.003, 0.683, 13.7], [5.75, 0.114, 9.737], [3.308, 9.922, 7.233], [3.526, 8.464, 10.58], [5.055, 7.336, 6.071], [0.395, 9.505, 9.727], [9.046, 7.498, 9.18], [6.452, 5.725, 9.75], [8.93, 1.418, 12.001], [9.342, 9.061, 9.559], [7.381, 1.912, 11.605], [1.452, 8.335, 6.329], [1.031, 9.946, 8.33], [2.5, 7.388, 10.001], [3.187, 3.349, 10.653], [5.306, 8.948, 5.847], [2.631, 5.935, 10.712], [4.642, 7.63, 12.787], [5.923, 6.235, 5.205], [10.247, 4.506, 8.515], [1.723, 9.815, 6.908], [6.281, 4.722, 5.777], [6.855, 5.044, 7.266], [4.933, 3.802, 5.849], [8.547, 2.899, 7.185], [9.44, 5.187, 6.112], [0.447, 2.175, 7.778], [0.943, 2.064, 6.208], [4.836, 10.209, 6.806], [9.75, 5.328, 14.267], [10.251, 1.686, 11.075], [8.163, 2.401, 18.85], [0.752, 1.987, 17.145], [0.686, 6.359, 23.811], [0.68, 8.801, 23.872], [9.435, 2.413, 23.45], [2.431, 6.408, 21.852], [4.181, 6.358, 23.809], [2.432, 1.161, 21.868], [2.431, 7.654, 23.441], [8.902, 9.42, 16.601], [2.407, 2.887, 16.153], [9.432, 9.133, 22.059], [7.193, 8.505, 17.013], [5.934, 2.413, 23.45], [5.803, 0.079, 18.17], [6.724, 1.853, 17.47], [7.477, 7.566, 20.209], [2.367, 6.533, 19.6], [5.929, 6.412, 21.852], [9.155, 8.857, 18.766], [0.684, 4.996, 22.334], [2.432, 3.879, 22.053], [7.683, 8.801, 23.874], [0.683, 3.558, 23.869], [7.719, -0.033, 20.263], [9.432, 7.657, 23.443], [0.266, 2.397, 19.24], [0.749, 7.716, 19.902], [5.131, 7.054, 15.616], [7.715, 0.592, 16.299], [2.779, 8.29, 18.541], [9.36, 7.017, 19.912], [4.182, 10.248, 22.35], [9.351, 5.975, 18.211], [9.435, 6.409, 21.855], [0.326, 5.917, 16.809], [7.684, 10.249, 22.353], [5.934, 3.884, 22.055], [7.684, 1.116, 23.827], [2.433, 2.411, 23.45], [0.682, 10.248, 22.351], [9.436, 3.879, 22.051], [7.686, 4.995, 22.332], [0.686, 1.114, 23.827], [4.181, 8.799, 23.871], [9.434, 0.873, 19.718], [4.184, 1.113, 23.826], [1.944, 5.758, 17.86], [4.102, 5.451, 20.16], [7.279, 3.166, 15.987], [0.618, 10.364, 20.18], [5.934, 9.137, 22.063], [7.686, 3.558, 23.865], [5.933, 1.165, 21.868], [5.932, 7.655, 23.441], [4.857, 2.428, 16.953], [6.982, 9.072, 18.987], [1.846, 0.127, 17.178], [4.182, 4.995, 22.334], [2.432, 9.134, 22.06], [7.964, 5.083, 20.222], [9.433, 1.16, 21.869], [0.491, 5.142, 20.186], [7.681, 6.361, 23.805], [0.709, 5.075, 14.975], [0.97, 9.255, 18.523], [9.941, 0.4, 17.72], [6.231, 4.973, 18.153], [4.182, 3.556, 23.866], [9.53, 4.051, 19.143], [3.838, 6.426, 14.314], [6.03, 6.095, 19.722], [9.885, 6.253, 12.952], [4.436, 4.522, 15.268], [1.429, 2.951, 13.975], [5.014, 4.883, 11.692], [0.257, 8.152, 16.837], [9.671, 4.755, 11.432], [9.605, 9.615, 14.785], [5.383, 7.784, 18.877], [2.395, 7.466, 14.932], [8.244, 8.49, 12.615], [1.369, 9.455, 15.155], [8.838, 5.947, 15.443], [8.347, 1.881, 14.579], [9.342, 3.872, 13.606], [10.384, 3.918, 17.295], [6.643, 5.359, 16.158], [4.56, 8.836, 16.991], [3.374, 2.579, 19.55]]}, "run_times": ["melt and quench of 2 cells with the learned potential PET-MAD, 64 runs (162 atoms): 2,958 to 5,435 s each on 4 vCPUs (AMD EPYC, Intel Xeon).", "r²SCAN relaxation in VASP, 127 runs (162 atoms): 1,085 to 6,194 s each on 16 vCPUs (AMD EPYC, Intel Xeon).", "HSE06 single point in VASP, 4 runs (162 atoms): 1,265 to 1,934 s each on 16 vCPUs (AMD EPYC, Intel Xeon)."]}